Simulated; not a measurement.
{"formula": "MgNiAl4O8", "space_group": "R3m", "property": "effective masses", "method": {"name": "r²SCAN+U without spin–orbit coupling or phonons, as the bare bands' conductivity masses, averaged over each edge's carriers at 300 K", "program": "The DFT code and BoltzTraP2 26.3.1"}, "notes": ["A carrier's mass is the harmonic mean over directions.", "The distance to the next band is the least at one k-point, among the states within 0.1 eV of the edge.", "The moments are held in their order, which a real crystal may have lost at 300 K. Another order, even of nearly the same energy, can halve or double a heavy mass.", "These masses can depend strongly on the U, and with the same U two codes differed by a quarter in one of our tests. Real carriers in such a crystal may hop as small polarons, which are left out.", "The remaining notes are on the crystal's structure and ground state.", "In our tests on oxides of divalent Mn or Ni, the gap in r²SCAN with a U was mostly too narrow, by up to 1.8 eV.", "r²SCAN+U can choose the wrong magnetic order, or give one to a crystal that really has none."], "caution": "Some of these results are doubtful; see the notes after them.", "structure": {"cell": {"a": 5.691, "c": 14.063}, "sites": [["Mg", "3a", 0, 0, 0], ["Ni", "3a", 0, 0, 0.3759], ["Al", "3a", 0, 0, 0.7565], ["Al", "9b", 0.1624, 0.8376, 0.2114], ["O", "3a", 0, 0, 0.1376], ["O", "3a", 0, 0, 0.6229], ["O", "9b", 0.1612, 0.8388, 0.4693], ["O", "9b", 0.1797, 0.8203, 0.9494]], "relaxed_in": "r²SCAN+U (U = 2.4 eV on Ni)", "starting_structure": "a calculated one from the Alexandria database"}, "values": {"electron_mass_mₑ": 0.41, "electron_masses_by_direction_mₑ": {"in the ab plane": 0.42, "along c": 0.38}, "electron_density_of_states_mass_mₑ": 0.4, "effective_density_of_conduction_states_at_300_K_per_cm3": 6.3e+18, "distance_to_the_next_conduction_band_of_its_spin_eV": 0.37, "hole_mass_mₑ": 9.8, "hole_masses_by_direction_mₑ": {"in the ab plane": 7.3, "along c": 31}, "hole_density_of_states_mass_mₑ": 22, "effective_density_of_valence_states_at_300_K_per_cm3": 2.6e+21, "distance_to_the_next_valence_band_of_its_spin_eV": 0.0}, "ground_state": {"method": "r²SCAN+U", "program": "dft", "energy_above_hull_meV_per_atom": 36, "magnetic_order": "antiferromagnetic"}, "notes_on_the_results": {"notes": ["The magnetic cell is twice as large as the crystal's primitive cell. That folds the bands, so the next band can be the same one, brought from another wavevector."], "on_the_method": {"known_error": "We have no test on magnets or on bands as narrow as its holes', whose masses depend strongly on the functional and the U, and whose real carriers often hop as small polarons."}}, "run_times": {"this_property": ["r²SCAN+U single point with band energies, 5 runs (28 atoms, 200 k-points, spin-polarised): from 19 s (bands at 32 k-points) to 2.2 min (bands at 320 k-points) on 16 vCPUs (AMD EPYC), summing to 5.8 min.", "BoltzTraP2, band interpolation and Boltzmann transport (28 atoms, 10 bands, 234 irreducible k-points): 6 s on 4 vCPUs (Intel Xeon).", "Together these used 92 vCPU-minutes."]}}